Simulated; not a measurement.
{"property": "the formation energy and dipole of a step, from a vicinal face", "crystal": "fcc Ni", "terrace": "(111)", "step": "the open step along [11-2]", "vicinal_face": "(465)", "PBEsol_sizes_ang": {"terraces' width": 12.24, "step's period": 4.24, "step's height": 2.0}, "series": ["The open step along [11-2] on Ni(111), by the terraces' width", "The open step along [11-2] between (111) terraces, on the (465) faces of fcc crystals, by the crystal"], "method": "Plane-wave PAW DFT in VASP 6.6.1, in r²SCAN+rVV10, PBEsol, RPBE and LDA, with the dataset Ni (made for PBE), a cutoff of 400 eV and 0.3 eV of first-order Methfessel–Paxton smearing, from which the energies are extrapolated to none. In rVV10, b is 11.95. PBEsol relaxed the atoms, keeping their symmetry, until no force passed 0.010 eV/Å, with rough real-space projectors and 14 k-points in the whole zone. Each method's energy is a single point on that structure, stretched to the method's own bulk lattice, on 72 k-points in PBEsol and as dense a mesh in the others. Each slab's energy includes a small correction for the truncation of its Ewald sum. The runs began ferromagnetic, with collinear spins. There is no spin–orbit, zero-point or thermal term. No reconstruction was tried, though some real faces and edges have one.", "definitions": "A vicinal face is a regular staircase of terraces and steps, each one layer high. The step's energy is the face's energy less that of its terraces, for each period or length of step, so it includes the steps' interaction at this spacing. The terraces' part is read from a straight line through the energies of relaxed flat slabs of 4 to 13 layers, whose single points have 2025 k-points, at as many Ni atoms for the area projected on the terrace. That fit, and the mean that gives the terrace's work function, weight the thicker slabs more. The dipole is the fall in the work function from the flat terrace's, times the face's area for each period of step and the vacuum's permittivity, and is positive with its positive end outward. Each slab was cut from the bulk crystal with a centre of inversion, so that its two faces are alike, and no atom is held. Lengths are in Å, and atoms are listed from the outermost in. Neighbours are those within 2.94 Å as cut. An atom's move and the mean change in its distances to them are from the slab as cut. Its d centre is the mean energy of its filled d states, relative to the Fermi level. Its moment is that within its PAW sphere.", "known_errors": "This method missed our check against 13 measured step energies, some of which are free energies at high temperature. r²SCAN+rVV10's median error was 17% (PBEsol 11%, LDA 14%, RPBE 41%), within our mark of 20%, but only 61% of clearly different pairs came in the right order, where we asked for 80%. Its eight values on Cu, Ag, Pt and Pb were all within 20%, and two on TiN(100) within 31%. On Nb(110) it was five times the measured value, whose surface probably held oxygen. Its dipoles were 28% under the measured one on Cu(111), and 76% under on Pt(111). In PBEsol tests, steps' energies on Cu(111), Cu(100), Ru(0001), Mo(110) and Ir(111) stayed within ±1.5% in slabs 16 to 24 Å thick. Al's were up to 17% higher at 18 Å than at 24 Å with a denser k-mesh and wider smearing, and their dipoles were up to 3.5 times as large, or of the other sign. From 24 to 36 Å, four of Al's then stayed within ±3%, though their dipoles still moved by 10 to 28%. One on Ir(110) varied by ±9% from 18 to 30 Å, one on Pb(100) by ±10% from 18 to 24 Å, and one on Pb(111) by ±13% from 18 to 36 Å. On wide terraces of Cu and Ag, a k-mesh 1.7 times as dense each way moved them by 1 to 3%. Relaxing in each method moved those on Cu, Ru, Mo and TiN(100) by at most 0.5%. None of 13 steps found a lower structure when shaken in a cell twice as long.", "step_energy_meV_per_period": {"r²SCAN+rVV10": 887, "PBEsol": 854, "RPBE": 686, "LDA": 905}, "step_energy_meV_per_ang": {"r²SCAN+rVV10": 208.7, "PBEsol": 201.5, "RPBE": 157.7, "LDA": 215.7}, "agreement": "The methods agree on its sign, and their range is 26% of their mean.", "changes_in_PBEsol's_energy_per_period_in_numerical_checks": {"a slab about 13 Å thick in place of 18": "+1 meV (0%)", "a k-mesh about 1.25 times as coarse each way": "+1 meV (0%)", "the two flat slabs of the nearest thicknesses in place of the line through all": "-1 meV (0%)"}, "vicinal_face's_surface_energy_J_per_m2": {"r²SCAN+rVV10": 2.663, "PBEsol": 2.528, "RPBE": 1.859, "LDA": 2.749}, "vicinal_face's_work_function_eV": {"r²SCAN+rVV10": 4.74, "RPBE": 4.63}, "step_dipole_debye_per_period": {"r²SCAN+rVV10": 0.318, "RPBE": 0.293}, "left_out": "That work function and the dipole aren't given in PBEsol and LDA, where the runs met their tolerance on the energy before the densities had settled enough for those.", "in_PBEsol": {"missing_neighbours_per_period_beyond_the_terraces'": 4.0, "estimate_from_the_terrace's_energy_and_square_roots_of_neighbour_counts_meV_per_period": 1134, "fall_in_the_step's_energy_by_relaxation_meV_per_period": 99, "slab": {"face": "(465)", "atoms": {"Ni": 90}, "thickness_in_the_terrace's_layers": 9.0, "cell_ang": [[4.24, 0.0, 0.0], [-1.413, 12.403, 0.0], [0.0, 0.0, 29.6]], "upper_face's_atoms_that_lack_neighbours": ["Ni at 2.48 4.06 23.45; 6 neighbours; moved by +0.00 -0.09 -0.12; bonds -2.7%; d centre -1.62 eV; 0.77 μB", "Ni at 0.35 2.90 23.30; 8 neighbours; moved by +0.00 -0.04 -0.08; bonds -1.2%; d centre -1.78 eV; 0.72 μB", "Ni at 2.48 1.70 23.14; 9 neighbours; moved by +0.00 -0.03 -0.04; bonds -0.8%; d centre -1.82 eV; 0.67 μB", "Ni at 0.36 0.51 22.95; 9 neighbours; moved by +0.01 -0.02 -0.04; bonds -0.6%; d centre -1.82 eV; 0.68 μB", "Ni at 1.07 11.72 22.76; 9 neighbours; moved by +0.01 +0.00 -0.03; bonds -0.6%; d centre -1.83 eV; 0.68 μB", "Ni at -1.05 10.51 22.57; 9 neighbours; moved by +0.01 +0.00 -0.02; bonds -0.5%; d centre -1.82 eV; 0.68 μB", "Ni at 1.06 9.31 22.38; 9 neighbours; moved by +0.00 +0.01 -0.02; bonds -0.5%; d centre -1.81 eV; 0.68 μB", "Ni at 3.18 8.11 22.19; 9 neighbours; moved by +0.00 +0.02 -0.01; bonds -0.5%; d centre -1.82 eV; 0.68 μB", "Ni at 1.06 6.91 22.01; 9 neighbours; moved by +0.00 +0.02 +0.01; bonds -0.4%; d centre -1.81 eV; 0.69 μB", "Ni at 3.18 5.70 21.84; 10 neighbours; moved by +0.00 +0.03 +0.04; bonds -0.1%; d centre -1.90 eV; 0.66 μB", "Ni at 1.04 4.52 21.65; 11 neighbours; moved by -0.02 +0.05 +0.04; bonds -0.1%; d centre -2.01 eV; 0.64 μB"]}}, "terrace's_surface_energy_J_per_m2": {"r²SCAN+rVV10": 2.426, "PBEsol": 2.298, "RPBE": 1.683, "LDA": 2.5}, "terrace's_work_function_eV": {"r²SCAN+rVV10": 4.96, "PBEsol": 5.21, "RPBE": 4.83, "LDA": 5.5}, "bulk_lattices_ang": {"r²SCAN+rVV10": {"a": 3.47}, "PBEsol": {"a": 3.462}, "RPBE": {"a": 3.554}, "LDA": {"a": 3.426}}, "bulk_moments_muB": {"r²SCAN+rVV10": 0.73, "PBEsol": 0.63, "RPBE": 0.66, "LDA": 0.6}, "run_times": ["r²SCAN+rVV10 fit of a bulk lattice, in VASP (1 atoms): 470 s on 16 vCPUs (AMD EPYC).", "PBEsol fit of a bulk lattice, in VASP (1 atoms): 123 s on 16 vCPUs (AMD EPYC).", "RPBE fit of a bulk lattice, in VASP (1 atoms): 62 s on 16 vCPUs (Intel Xeon).", "LDA fit of a bulk lattice, in VASP (1 atoms): 122 s on 16 vCPUs (AMD EPYC).", "PBEsol relaxation of a slab, in VASP, which ended unfinished (90 atoms): 7,774 s on 32 vCPUs (AMD EPYC).", "PBEsol relaxation of a slab, in VASP, 2 runs (65 to 90 atoms): 2,781 to 5,107 s each on 32 vCPUs (AMD EPYC).", "r²SCAN+rVV10 single point of a slab, in VASP (90 atoms): 39,219 s on 32 vCPUs (AMD EPYC).", "PBEsol relaxation of a slab, in VASP, 10 runs (4 to 13 atoms): 81 to 776 s each on 16 vCPUs (AMD EPYC).", "r²SCAN+rVV10 single point of a slab, in VASP, 12 runs (4 to 13 atoms): 374 to 4,939 s each on 16 vCPUs (AMD EPYC, Intel Xeon).", "PBEsol single point of a slab, in VASP, 3 runs (65 to 90 atoms): 10,891 to 27,249 s each on 32 vCPUs (AMD EPYC).", "PBEsol single point of a slab, in VASP, 10 runs (4 to 13 atoms): 95 to 1,869 s each on 16 vCPUs (AMD EPYC).", "RPBE single point of a slab, in VASP (90 atoms): 19,635 s on 32 vCPUs (Intel Xeon).", "RPBE single point of a slab, in VASP, 10 runs (4 to 13 atoms): 90 to 1,719 s each on 16 vCPUs (AMD EPYC).", "LDA single point of a slab, in VASP (90 atoms): 24,857 s on 32 vCPUs (Intel Xeon).", "LDA single point of a slab, in VASP, 12 runs (4 to 13 atoms): 121 to 2,387 s each on 16 vCPUs (AMD EPYC, Intel Xeon)."]}